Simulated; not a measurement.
{"formula": "Sn5O2(PO4)2", "space_group": "P-1", "property": "dielectric response", "method": {"name": "r²SCAN perturbation theory, at 0 K", "program": "dft", "known_error": "In our tests against measurements, in r²SCAN, electronic permittivities of main-group and closed-shell compounds were typically 4% too high (65 crystals), and static ones under 20 were 4% off (85, mostly measured at room temperature)."}, "notes": ["The indices and the reflectance, at normal incidence, hold well below the gap and above the vibrations, and the polarisability is by Clausius and Mossotti's relation. A single permittivity is a mean over directions, and the single index and the reflectance follow from the mean electronic permittivity. The principal indices are listed lowest first, and the birefringence is their spread.", "Tensors have x along a and y in the plane of a and b, and a Born tensor is that of the atom at its site's listed position, with a row for each direction of the field. An element's sites are numbered in the structure's order.", "The listed frequencies are harmonic, at Γ and transverse, with each degenerate set given once. Stability away from Γ wasn't calculated.", "The values leave out spin–orbit coupling.", "The remaining notes are on the crystal's structure and ground state.", "The gap in r²SCAN is typically 20 to 30% too narrow, by our tests."], "caution": "Some of these results are doubtful; see the notes after them.", "structure": {"cell": {"a": 7.209, "b": 7.233, "c": 12.994, "alpha": 88.56, "beta": 86.54, "gamma": 61.73}, "sites": [["Sn", "2i", -0.0023, 0.3064, 0.3349], ["Sn", "2i", 0.062, 0.7664, 0.3684], ["Sn", "2i", 0.1964, 0.194, 0.8819], ["Sn", "2i", 0.325, 0.6928, 0.1249], ["Sn", "2i", 0.4432, 0.7828, 0.6414], ["P", "2i", 0.0617, 0.8029, 0.8954], ["P", "2i", 0.4768, 0.2385, 0.6223], ["O", "2i", 0.061, 0.7084, 0.212], ["O", "2i", 0.0792, 0.7089, 0.0062], ["O", "2i", 0.1112, 0.6266, 0.8172], ["O", "2i", 0.1154, 0.9093, 0.6494], ["O", "2i", 0.1673, 0.025, 0.1144], ["O", "2i", 0.2232, 0.8839, 0.8808], ["O", "2i", 0.3194, 0.4737, 0.6134], ["O", "2i", 0.3473, 0.7908, 0.3051], ["O", "2i", 0.3582, 0.1197, 0.6655], ["O", "2i", 0.4105, 0.8519, 0.4824]], "relaxed_in": "r²SCAN", "starting_structure": "a calculated one from the Materials Project"}, "values": {"static_permittivity": 10.0, "electronic_permittivity": 3.91, "ionic_permittivity": 6.1, "refractive_index": 1.98, "principal_refractive_indices": [1.939, 1.972, 2.02], "birefringence": 0.081, "reflectance_below_the_gap": 0.108, "electronic_polarisability_Å3_per_formula_unit": 35.0, "static_permittivity_tensor": [[9.83, 0.56, 0.8], [0.56, 8.63, 0.41], [0.8, 0.41, 11.6]], "electronic_permittivity_tensor": [[4.05, 0.07, -0.04], [0.07, 3.9, 0.03], [-0.04, 0.03, 3.78]], "born_charges_e": [{"site": "Sn1", "mean": 2.75, "tensor": [[2.99, 0.3, 0.15], [0.6, 2.5, 0.25], [0.26, -0.11, 2.75]]}, {"site": "Sn2", "mean": 2.69, "tensor": [[2.5, -0.16, -0.19], [-0.18, 3.14, -0.45], [0.01, 0.08, 2.43]]}, {"site": "Sn3", "mean": 2.76, "tensor": [[2.93, 0.41, -0.15], [0.45, 2.63, -0.15], [-0.23, -0.2, 2.72]]}, {"site": "Sn4", "mean": 2.79, "tensor": [[2.96, -0.57, 0.13], [-0.48, 2.41, -0.06], [0.21, -0.06, 2.99]]}, {"site": "Sn5", "mean": 2.83, "tensor": [[3.06, -0.22, 0.09], [-0.12, 2.91, 0.03], [-0.1, 0.03, 2.52]]}, {"site": "P1", "mean": 3.88, "tensor": [[2.98, 0.29, 0.02], [0.1, 3.6, 0.35], [-0.06, 0.18, 5.04]]}, {"site": "P2", "mean": 4.24, "tensor": [[4.78, -0.04, 0.25], [0.45, 4.34, -0.46], [-0.1, 0.37, 3.61]]}, {"site": "O1", "mean": -2.26, "tensor": [[-2.65, 0.35, -0.08], [0.19, -1.0, 0.16], [-0.11, 0.19, -3.12]]}, {"site": "O2", "mean": -2.3, "tensor": [[-2.01, 0.2, 0.15], [0.18, -1.13, 0.3], [0.21, 0.36, -3.75]]}, {"site": "O3", "mean": -2.14, "tensor": [[-1.21, -0.35, -0.56], [-0.35, -2.12, -0.59], [-0.81, -0.53, -3.09]]}, {"site": "O4", "mean": -2.5, "tensor": [[-3.15, 0.05, -0.03], [-0.4, -3.46, 0.43], [0.29, -0.1, -0.88]]}, {"site": "O5", "mean": -1.85, "tensor": [[-1.33, 0.59, -0.09], [0.8, -2.81, 0.07], [-0.08, 0.39, -1.4]]}, {"site": "O6", "mean": -1.93, "tensor": [[-2.17, -0.93, 0.23], [-1.01, -2.15, -0.03], [0.33, 0.17, -1.47]]}, {"site": "O7", "mean": -2.23, "tensor": [[-2.22, 0.7, 0], [0.64, -3.47, -0.09], [0.16, -0.27, -1.01]]}, {"site": "O8", "mean": -2.35, "tensor": [[-3.37, 0.06, -0.6], [0.02, -1.33, 0.1], [-0.57, -0.24, -2.37]]}, {"site": "O9", "mean": -2.35, "tensor": [[-2.78, -0.83, 0.44], [-0.94, -2.79, 0.26], [0.43, -0.08, -1.46]]}, {"site": "O10", "mean": -2.04, "tensor": [[-1.32, 0.14, 0.23], [0.06, -1.28, -0.13], [0.16, -0.18, -3.52]]}], "infrared_active_frequencies_cm-1": [32, 44, 65, 72, 75, 90, 100, 110, 122, 125, 128, 131, 151, 162, 173, 176, 190, 193, 215, 226, 234, 239, 257, 274, 295, 306, 371, 421, 435, 449, 477, 506, 513, 525, 536, 556, 566, 576, 589, 605, 935, 946, 956, 990, 994, 1022, 1038, 1086], "permittivity_that_each_adds": [0.29, 0.2, 0.1, 0.07, 0.07, 0.04, 0.17, 0.24, 0.28, 0.06, 0.33, 0.3, 0.06, 0.3, 0.5, 0.24, 0.07, 0.05, 0.12, 0.25, 0.02, 0.38, 0.12, 0.25, 0.24, 0.05, 0.0, 0.02, 0.02, 0.01, 0.2, 0.06, 0.01, 0.03, 0.16, 0.03, 0.03, 0.16, 0.05, 0.03, 0.05, 0.01, 0.09, 0.12, 0.12, 0.03, 0.03, 0.02], "other_optical_frequencies_cm-1": [31, 34, 51, 56, 65, 69, 80, 84, 86, 99, 111, 117, 127, 132, 138, 144, 154, 172, 181, 192, 197, 206, 226, 228, 244, 250, 277, 294, 300, 383, 406, 437, 440, 476, 507, 525, 533, 546, 562, 572, 580, 605, 609, 928, 942, 960, 973, 991, 1027, 1031, 1042], "highest_polar_longitudinal_frequency_cm-1": 1107}, "ground_state": {"method": "r²SCAN", "program": "dft", "energy_above_hull_meV_per_atom": 0, "magnetic_order": "none"}, "notes_on_the_results": {"notes": ["The k-mesh may be coarse for the vibrations. It wasn't refined further, since a small error in their forces would change the static permittivity by under 4%.", "Of the 6.10 that the ions add to the mean permittivity, 0.50 comes from the vibration at 173 cm⁻¹ (kinetic energy 72% O and 18% Sn). The lowest vibration that adds 0.1 or more is at 32 cm⁻¹ (82% Sn and 13% O), and adds 0.29. The polar vibrations' mean frequency, weighted by what each adds and taken over inverse squares, is 100 cm⁻¹.", "The lowest optical vibration's kinetic energy is 79% Sn and 17% O, and the highest one's 62% O and 38% P.", "The structure's symmetry forbids piezoelectricity."]}, "run_times": {"this_property": ["r²SCAN DFPT Γ-point phonons, permittivity and Born charges with their ground state (34 atoms, 18 k-points, further k-points of its own for the field's response): 2.5 min on 16 vCPUs (AMD EPYC)."]}}